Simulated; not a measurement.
{"series": "Conductors on both sides of 4 atomic planes of Ir(111)", "what_changes": "the conductor, and with it the match of the lattices", "about": "These values are gathered from the members' own records, and the series may have further members that aren't given here. A pair of members is compared in the methods that have both. The methods disagree on it if two put it in opposite orders, each by more than any stated margin, and it's otherwise too close to tell if one is within that margin. Signs are counted likewise. A percentage is null where the mean size is within the margin. Agreement between methods doesn't show that they're right.", "quantities": [{"quantity": "the specific resistance at 300 K, in fΩ m²", "methods_and_checks": ["Landauer transmission at zero bias between perfect leads, by plane-wave DFT, with every method on one structure. The value is 1/G − (1/G₁ + 1/G₂)/2, where G₁ and G₂ are the ballistic conductances of the two leads alone. This method missed its lab check. On sharp joins of 27 pairs of elemental metals, the main method differed from the resistances measured in cold, mostly sputtered multilayers by a factor of 1.8 on average, with 16 too high, and several off by over threefold. A magnet counted by a quarter of the sum of its two spins' resistances. Without the 4 pairs that mix most in those samples the mean factor was 1.6. Where two pairs' measurements differ by over 75%, it ordered them rightly 83% of the time. Through a layer of h-BN it was many orders of magnitude under the one measurement, whose transferred sheet may not have been in clean contact. We found no usable measurement for a conducting liner, a residue or a compound's join."], "members": [{"member": "Cu(111)", "note": "13:12:13 cells of Cu:Ir:Cu, with their closest rows 16° apart and strains of up to 2.1%.", "r²SCAN": 0.525, "PBEsol": 0.517, "LAK": 0.58}, {"member": "Mo(110)", "note": "14:15:14 cells of Mo:Ir:Mo, with their closest rows 11° apart and strains of up to 1.5%.", "r²SCAN": 1.69, "PBEsol": 1.58, "LAK": 1.84}, {"member": "Rh(111)", "note": "4:4:4 cells of Rh:Ir:Rh, with their closest rows 0° apart and strains of up to 0.8%.", "r²SCAN": 0.0844, "PBEsol": 0.0754, "LAK": 0.107}, {"member": "Ru(0001)", "note": "4:4:4 cells of Ru:Ir:Ru, with their closest rows 0° apart and strains of up to 0.4%.", "r²SCAN": 0.293, "PBEsol": 0.277, "LAK": 0.315}], "agreement": {"margin": 0.02, "all methods": {"on_each_member's_sign": {"agree": 4, "disagree": 0}, "on_each_pair's_order": {"agree": 6, "disagree": 0}}, "PBEsol against r²SCAN": {"on_each_member's_sign": {"agree": 4, "disagree": 0}, "on_each_pair's_order": {"agree": 6, "disagree": 0}, "mean_difference": -0.0357, "mean_absolute_difference_as_percent_of_the_mean_size": 5.5, "mean_absolute_difference_in_changes_between_members_as_percent_of_their_mean_size": 6.2}, "LAK against r²SCAN": {"on_each_member's_sign": {"agree": 4, "disagree": 0}, "on_each_pair's_order": {"agree": 6, "disagree": 0}, "mean_difference": 0.0624, "mean_absolute_difference_as_percent_of_the_mean_size": 9.6, "mean_absolute_difference_in_changes_between_members_as_percent_of_their_mean_size": 8.2}}}, {"quantity": "the work of adhesion (the least, where several interfaces were parted), in J/m²", "methods_and_checks": ["Plane-wave DFT, at 0 K, with the other methods as single points. Works of adhesion missed our lab check, on 12 similar pairs, nearly all with Cu. Clean cells at 0 K differed from the measurements, most of which were made hot, by 99% of their size on average (10 too high)."], "members": [{"member": "Cu(111)", "note": "13:12:13 cells of Cu:Ir:Cu, with their closest rows 16° apart and strains of up to 2.1%.", "r²SCAN": 3.33, "PBEsol": 3.5, "RPBE": 2.57}, {"member": "Mo(110)", "note": "14:15:14 cells of Mo:Ir:Mo, with their closest rows 11° apart and strains of up to 1.5%.", "r²SCAN": 5.19, "PBEsol": 5.39, "RPBE": 4.39}, {"member": "Rh(111)", "note": "4:4:4 cells of Rh:Ir:Rh, with their closest rows 0° apart and strains of up to 0.8%.", "r²SCAN": 4.8, "PBEsol": 5.16, "RPBE": 3.95}, {"member": "Ru(0001)", "note": "4:4:4 cells of Ru:Ir:Ru, with their closest rows 0° apart and strains of up to 0.4%.", "r²SCAN": 5.49, "PBEsol": 5.83, "RPBE": 4.61}], "agreement": {"margin": 0.05, "all methods": {"on_each_member's_sign": {"agree": 4, "disagree": 0}, "on_each_pair's_order": {"agree": 6, "disagree": 0}}, "PBEsol against r²SCAN": {"on_each_member's_sign": {"agree": 4, "disagree": 0}, "on_each_pair's_order": {"agree": 6, "disagree": 0}, "mean_difference": 0.267, "mean_absolute_difference_as_percent_of_the_mean_size": 5.7, "mean_absolute_difference_in_changes_between_members_as_percent_of_their_mean_size": 10.3}, "RPBE against r²SCAN": {"on_each_member's_sign": {"agree": 4, "disagree": 0}, "on_each_pair's_order": {"agree": 6, "disagree": 0}, "mean_difference": -0.823, "mean_absolute_difference_as_percent_of_the_mean_size": 17.5, "mean_absolute_difference_in_changes_between_members_as_percent_of_their_mean_size": 6.0}}}]}